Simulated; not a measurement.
{"molecule": "HfCp(NMe2)3", "what": "The cross section and rate for the ionisation of (cyclopentadienyl)tris(dimethylamido)hafnium by electrons, with its polarisability, in the gas", "formula": "C11H23HfN3", "ligands": {"Cp": "cyclopentadienyl", "NMe2": "dimethylamido"}, "about": "Each species is calculated as one molecule in vacuum, in its lowest form found. Molecules are chosen to fill series, and some have never been made.", "series": ["The ions of MCp(NMe2)3, in the gas", "The ions of Hf(NMe2)3X, in the gas", "The ions of HfCpX3, in the gas", "The ions of HfCp(NMe2)ₙ, in the gas"], "method": {"structure": "The lowest form found of the neutral, a singlet, from starts that the learned potential OrbMol-v2 proposed. It was relaxed in ωB97X-D3(BJ), in PySCF.", "cross_section": "The binary-encounter-Bethe (BEB) model of Kim and Rudd (Phys. Rev. A 50, 3954), a formula with no fitted constant, on the binding and kinetic energies of Hartree–Fock orbitals from PySCF 2.15.1. Those are in def2-TZVP. The level with the largest share (80%) of the orbital that ωB97X-D3(BJ)'s ion lacks is moved to ωB97M-V's vertical ionisation energy, as is any that lies above that, and the others keep Hartree–Fock's energies, which are often too deep. The rates depend strongly on those levels, so they're rougher than the peak. It's the total over all the ions that a collision gives, but leaves out excitation followed by autoionisation. Orbitals of like energies are listed together. Atoms beyond Ne have that basis uncontracted, and SBKJC core potentials, after Huo and Kim (Chem. Phys. Lett. 319, 576). Ionisation from those cores is left out.", "on_G₀W₀'s_levels": "The same sum, on ωB97X-D3(BJ)'s orbitals in that basis, with their binding energies from PySCF's G₀W₀ (density-fitted, by analytic continuation), and with no level moved. Each estimates a band of the photoelectron spectrum, without spin–orbit coupling, though beyond about 20 eV a real band often breaks up into satellites. Levels that DFT puts deeper than 40 eV only keep DFT's energies, and are marked so. A level's make-up is Löwdin's, in the free atoms' orbitals.", "dipole_and_polarisability": "ωB97M-V without its VV10 term, in PySCF, with all electrons in x2c-TZVPPall and diffuse functions. The polarisability is the electronic part alone, from the dipole in small static fields."}, "checks_against_measurements": ["On 1 measured peak cross section of a transition metal's compound, BEB on Hartree–Fock's levels is off by 0.30 Å² (2.0%), but that is too few to judge. BEB on G₀W₀'s levels is off by 9.7%.", "The rates, and the cross sections away from the peak, aren't checked.", "On 23 measured first photoelectron bands of transition metals' compounds (mostly closed shells), G₀W₀ is off by a mean of 0.25 eV (2.6%) and at most 0.7 eV, which passes the limit of 5% that was set beforehand. Their deeper levels aren't checked.", "On 16 measured polarisabilities (of hydrides, halides, three metallocenes and OsO4), ωB97M-V is off by a mean of 0.31 Å³ (3.6%), which passes the limit of 6% that was set beforehand, as do its trends. It had no case like this one, so this counts as unchecked."], "vertical_ionisation_energy_eV": {"ωB97M-V": 7.19, "PBE0-D3(BJ)": 6.8, "r²SCAN-D4": 6.56, "B2GP-PLYP-D3(BJ)": 7.14}, "Hartree–Fock_orbitals_[binding_eV,kinetic_eV,electrons]": [[8.3, 39.6, 2, "moved to the ionisation energy"], [8.8, 37.3, 2], [9.1, 36.4, 2], [9.6, 32.7, 4], [12.0, 40.9, 4], [12.2, 41.1, 2], [13.5, 33.9, 6], [14.3, 27.9, 6], [14.6, 36.1, 4], [14.8, 26.3, 2], [15.2, 34.1, 4], [15.8, 33.6, 6], [16.4, 27.1, 6], [16.7, 27.3, 4], [17.2, 27.1, 2], [19.5, 25.8, 2], [20.4, 35.5, 4], [22.0, 39.6, 6], [25.4, 36.7, 6], [26.4, 41.0, 4], [31.5, 46.7, 6], [32.2, 38.8, 2], [44.2, 42.8, 6], [80.7, 33.1, 2], [305.8, 435.9, 22], [421.9, 601.9, 6]], "BEB_cross_section_Å²": {"8 eV": 0.201, "10 eV": 1.15, "12 eV": 2.83, "15 eV": 6.06, "20 eV": 13.9, "30 eV": 25.8, "50 eV": 35.9, "70 eV": 38.2, "100 eV": 37.3, "200 eV": 29.7, "500 eV": 17.4, "1000 eV": 10.6}, "its_peak": {"eV": 75, "Å²": 38.2}, "BEB_rate_coefficient_for_Maxwellian_electrons_m³_per_s": {"kT = 2 eV": {"value": 1.6e-15, "with_the_methods'_highest_and_lowest_ionisation_energies": [1.6e-15, 2e-15]}, "kT = 3 eV": {"value": 9.8e-15, "with_the_methods'_highest_and_lowest_ionisation_energies": [9.8e-15, 1.1e-14]}, "kT = 5 eV": {"value": 5.5e-14, "with_the_methods'_highest_and_lowest_ionisation_energies": [5.5e-14, 5.8e-14]}, "kT = 10 eV": {"value": 2.7e-13, "with_the_methods'_highest_and_lowest_ionisation_energies": [2.7e-13, 2.7e-13]}}, "on_G₀W₀'s_levels": {"G₀W₀_levels_[binding_eV,kinetic_eV,electrons,make-up]": [[7.4, 42.4, 2, "68% N 2p"], [7.9, 40.1, 2, "61% N 2p"], [8.2, 38.9, 2, "58% N 2p"], [9.0, 32.2, 4, "74% C 2p"], [10.8, 42.0, 4, "43% N 2p, 22% C 2p"], [11.0, 42.3, 2, "42% N 2p, 21% C 2p"], [12.6, 34.2, 6, "53% C 2p, 33% H 1s"], [13.3, 30.5, 10, "69% C 2p, 26% H 1s"], [13.3, 33.7, 2, "71% C 2p, 25% H 1s"], [13.7, 34.8, 4, "70% C 2p, 27% H 1s"], [14.6, 34.2, 6, "49% C 2p, 27% N 2p"], [15.0, 28.0, 6, "51% C 2p, 25% H 1s"], [15.3, 27.5, 4, "51% C 2p, 25% H 1s"], [15.6, 27.1, 2, "50% C 2p, 21% H 1s"], [17.5, 26.1, 2, "56% C 2p, 29% H 1s"], [18.0, 36.3, 4, "49% C 2p, 25% C 2s"], [19.5, 40.6, 6, "32% H 1s, 23% C 2p"], [22.4, 39.4, 10, "50% C 2s, 24% H 1s"], [26.6, 47.3, 6, "39% N 2s, 29% C 2s"], [27.0, 39.4, 2, "58% C 2s, 22% C 2p"], [39.1, 42.8, 2, "96% Hf 5p"], [40.1, 42.7, 4, "96% Hf 5p", "DFT's"], [72.2, 33.5, 2, "96% Hf 5s", "DFT's"], [279.8, 435.5, 22, "99% C 1s", "DFT's"], [391.0, 601.4, 6, "100% N 1s", "DFT's"]], "BEB_cross_section_Å²": {"8 eV": 0.148, "10 eV": 1.69, "12 eV": 3.84, "15 eV": 8.38, "20 eV": 18.0, "30 eV": 31.6, "50 eV": 42.2, "70 eV": 44.2, "100 eV": 42.7, "200 eV": 33.6, "500 eV": 19.5, "1000 eV": 11.8}, "its_peak": {"eV": 71, "Å²": 44.2}, "BEB_rate_coefficient_for_Maxwellian_electrons_m³_per_s": {"kT = 2 eV": 2.1e-15, "kT = 3 eV": 1.3e-14, "kT = 5 eV": 7.1e-14, "kT = 10 eV": 3.3e-13}, "agreement": "Its first level, at 7.39 eV, is 3% above ωB97M-V's vertical ionisation energy. Its peak is 16% above that on Hartree–Fock's levels, and its rate at kT = 3 eV is 34% above theirs."}, "in_ωB97M-V": {"dipole_moment_D": 0.35, "mean_polarisability_Å³": 29.2}, "atoms_in_ωB97X-D3(BJ)_Å": "Hf 0.000 0.000 0.000; C 1.577 2.004 -0.175; C 2.239 0.917 -0.810; C 1.502 0.571 -1.968; C 0.372 1.426 -2.037; C 0.428 2.320 -0.934; H 1.891 2.496 0.746; H 3.152 0.430 -0.468; H 1.741 -0.233 -2.664; H -0.400 1.413 -2.806; H -0.304 3.095 -0.705; C -0.014 -1.165 2.666; N 0.876 -0.391 1.811; C 2.105 -0.069 2.499; H 0.454 -2.115 2.990; H -0.301 -0.604 3.578; H -0.947 -1.422 2.136; H 2.782 0.508 1.855; H 1.918 0.530 3.414; H 2.645 -0.983 2.817; C -0.887 -1.953 -2.149; N -0.272 -1.848 -0.843; C 0.237 -3.119 -0.374; H -1.272 -0.974 -2.485; H -0.176 -2.312 -2.922; H -1.748 -2.650 -2.145; H 0.994 -3.542 -1.066; H 0.715 -3.003 0.611; H -0.570 -3.872 -0.274; C -2.109 1.740 1.323; N -1.918 0.574 0.487; C -3.169 -0.025 0.083; H -2.695 1.502 2.233; H -1.139 2.141 1.665; H -2.640 2.561 0.796; H -2.989 -0.927 -0.522; H -3.793 0.669 -0.519; H -3.780 -0.330 0.958", "run_times": ["ωB97X-D3(BJ) relaxations of a neutral species, with its vibrations, and its single points in four functionals and with spin–orbit coupling, and its ions at that structure, its Hartree–Fock orbitals and its dipole in small fields, in PySCF (38 atoms): 2,736 s on 32 vCPUs (AMD EPYC).", "ωB97X-D3(BJ) single points of a neutral and its cation, with the neutral's Hartree–Fock orbitals and G0W0 levels, in PySCF (38 atoms): 789 s on 32 vCPUs (Intel Xeon)."]}